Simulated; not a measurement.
{"formula": "GeAs2", "space_group": "Pbam", "property": "relaxed structure and formation energy", "method": {"name": "r²SCAN+rVV10", "program": "dft", "known_error": "On layered crystals in our tests, it missed measured formation enthalpies by 0.08 eV per atom and volumes by 1.9% on average. Its competing phases and elements may have used one too. Put on one zero, their energies agreed within 0.13 meV per atom in nine of ten, but about one magnetic run in fifty ended in another state."}, "notes": ["The hull is built from a list of measured and predicted phases of these elements, in the same method. Most of those were relaxed by a learned potential and then loosely by DFT, which in a few left the potential's cell as it was.", "A label such as Ge1 counts that element's sites, in the structure's order.", "Our list of phases has no other structure of this formula, so none was compared."], "caution": "Some of these results are doubtful; see the notes after them.", "values": {"formation_energy_eV_per_atom": -0.059, "energy_above_hull_meV_per_atom": 0, "cohesive_energy_eV_per_atom": 3.45, "band_gap_eV": 0.94, "gap_is_direct": false, "least_direct_gap_eV": 1.02, "density_g_per_cm3": 5.13, "volume_Å3_per_atom": 24.0, "magnetic_order": "none", "dimensions_of_bonding": 2, "is_polar": false, "nearest_neighbours_Å": {"Ge–As": 2.43, "As–As": 2.49}, "neighbours": {"Ge1": "4 As (1 at 2.43, 2 at 2.44 and 1 at 2.46 Å) [GeAs₄ tetrahedron, angles 100 to 114°]", "Ge2": "4 As (2 at 2.44, 1 at 2.45 and 1 at 2.52 Å) [GeAs₄ tetrahedron, angles 99 to 120°]", "As1": "3 Ge (1 at 2.43 and 2 at 2.44 Å)", "As2": "1 Ge at 2.46 Å and 2 As at 2.49 Å", "As3": "3 Ge (2 at 2.44 and 1 at 2.45 Å)", "As4": "2 As at 2.49 Å and 1 Ge at 2.52 Å"}, "shortest_distances_of_other_pairs_Å": {"Ge–Ge": 3.47}, "lowest_mixture_of_other_formulas": [{"formula": "GeAs", "space_group": "C2/m", "share_of_atoms": 0.667, "formation_energy_eV_per_atom": -0.056, "structure_is_from": "the Materials Project"}, {"formula": "As", "share_of_atoms": 0.333}], "energy_above_that_mixture_meV_per_atom": -22}, "measured": ["Measured: band gap 1.06 eV.", "Measured: band gap 1.06 eV (orthorhombic GeAs2 type)."], "structure": {"cell": {"a": 10.318, "b": 14.992, "c": 3.724}, "sites": [["Ge", "4g", 0.0835, 0.141, 0], ["Ge", "4h", 0.1993, 0.7672, 0.5], ["As", "4g", 0.1528, 0.2957, 0], ["As", "4g", 0.226, 0.5423, 0], ["As", "4h", 0.0576, 0.8985, 0.5], ["As", "4h", 0.1029, 0.6132, 0.5]], "relaxed_in": "r²SCAN+rVV10", "before_relaxation": {"source": "a calculated one from the Materials Project", "space_group": "Pbam", "cell": {"a": 10.597, "b": 15.272, "c": 3.736}, "sites": [["Ge", "4g", 0.0772, 0.1486, 0], ["Ge", "4h", 0.207, 0.7704, 0.5], ["As", "4g", 0.1495, 0.3002, 0], ["As", "4g", 0.2388, 0.55, 0], ["As", "4h", 0.0582, 0.8938, 0.5], ["As", "4h", 0.1176, 0.6181, 0.5]]}}, "notes_on_the_results": {"notes": ["DFT reaches this structure both by itself and after a learned potential has taken the relaxation's first steps. No distortion of lower symmetry was looked for, except any that an order of spins or orbitals brings, so the crystal may be unstable against one.", "Through its 4 As, each Ge shares corners with 6 Ge (Ge–As–Ge 91 to 100°).", "The strongest bonds, judged by their lengths, form layers, and the shortest contact between those is As–As at 3.27 Å.", "The formation energy is relative to diamond Ge and grey As.", "No moments survive from a start with parallel spins.", "The band gap is indirect, from Γ to a point near k = (0.48, 0, 0). At their nearest, the two edges' k-points lie 0.29 Å⁻¹ apart. The least direct gap lies at a point near k = (0.48, 0, 0). Here k is in the reciprocal axes of the conventional cell.", "At its size, the gap in r²SCAN+rVV10 is typically 20 to 40% too narrow, by our tests, and can be under half the real one."]}, "run_times": {"relaxation_and_ground_state": ["r²SCAN+rVV10 single point, 2 runs (24 atoms, 20 k-points, spin-polarised): 29 to 68 s each on 4 vCPUs.", "r²SCAN+rVV10 relaxation, 4 runs (24 atoms): from 33 s (12 k-points, 6 steps) to 2.9 min (32 k-points, 8 steps) on 4 vCPUs, summing to 4.9 min.", "r²SCAN+rVV10 single point with band energies, 4 runs (24 atoms, 20 k-points): from 8 s to 30 s (both of those: bands at 7 k-points) on 16 vCPUs (AMD EPYC), summing to 71 s.", "Together these used 45 vCPU-minutes."]}}